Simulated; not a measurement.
{"formula": "KCu4AsS4", "space_group": "P2_1", "property": "a calculation that gave no result", "of": "a U for most anions' p and metals' d shells, and the gap", "method": {"name": "ACBN0, starting from the crystal as relaxed in r²SCAN", "program": "Octopus 16.4", "in_general": "ACBN0 gives most anions' p shells and most metals' filled or filling d shells a U, from their Hartree–Fock energy, self-consistently in PBEsol without spin–orbit coupling. Its orbitals aren't orthogonalised, which can change gaps by 1 eV. A magnet starts from its ground state's order, and its orbitals' states aren't searched. On 67 crystals, four magnetic, our tests missed measured gaps by 0.5 eV on average, and by up to 2.4. Our own scripts read the gaps from them."}, "notes": ["Its times may leave out other runs that it had begun."], "structure": {"cell": {"a": 6.498, "b": 6.388, "c": 9.571, "beta": 102.97}, "sites": [["K", "2a", 0.1749, 0, 0.1363], ["Cu", "2a", 0.1347, 0.4907, 0.3889], ["Cu", "2a", 0.2065, 0.143, 0.5462], ["Cu", "2a", 0.4242, 0.1156, 0.8739], ["Cu", "2a", 0.48, 0.8543, 0.514], ["As", "2a", 0.3014, 0.6392, 0.7474], ["S", "2a", 0.0375, 0.4421, 0.6017], ["S", "2a", 0.1138, 0.9059, 0.8082], ["S", "2a", 0.3438, 0.4379, 0.9481], ["S", "2a", 0.4391, 0.622, 0.341]], "relaxed_in": "r²SCAN", "starting_structure": "a measured one from the Crystallography Open Database"}, "notes_on_the_results": {"notes": ["The calculation was stopped at our limit on time or memory, which doesn't show that ACBN0 fails here."]}, "run_times": {"this_calculation": ["Octopus, PBEsol ACBN0 self-consistent DFT+U ground state, unfinished (20 atoms, 32 k-points, 38×38×56 real-space grid): 5.8 h on 32 vCPUs (Intel Xeon)."]}}